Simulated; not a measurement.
{"material": "amorphous N₃₈H₃₀B₁₇Si₁₅ at 1.950 g/cm³", "nominal_atomic_percent": {"B": 17.0, "H": 30.0, "N": 38.0, "Si": 15.0}, "how_its_cells_were_made": "Learned potentials (NEPs) cooled 6 melts of about 127 atoms (starting temperature 3800 to 4000 K) at 8.2 to 35 K/ps, at the stated density. Of several coolings of each, the amorphous one of lowest energy was annealed by the learned potential PET-MAD. The amorphous ones were 6 from the NEP fitted to PBEsol. VASP, in r²SCAN+rVV10 without spin, then relaxed each glass's atoms at 0 K. Springs hindered gas molecules from forming while it was hot. The density is an input. So fast a quench leaves far more dangling bonds than a real film has, and the composition may really crystallise or unmix.", "cell": "Number 6 of 6. One cell's values scatter about the glass's.", "atoms_in_the_cell": {"B": 21, "H": 38, "N": 49, "Si": 19}, "structure": {"method": "A learned potential's quench, last relaxed in r²SCAN+rVV10 by our DFT code.", "cubic_cell_side_angstrom": 10.815, "positions_angstrom": {"B": [[0.25, 1.28, 3.98], [9.13, 7.64, 5.24], [5.76, 7.69, 1.0], [3.91, 10.31, 4.58], [4.99, 1.46, 0.36], [5.39, 3.8, 10.18], [9.82, 0.27, 2.0], [2.87, 8.14, 5.31], [3.46, 10.12, 8.95], [0.75, 7.44, 4.3], [4.66, 5.43, 0.88], [1.82, 5.97, 6.09], [10.03, 9.83, 4.11], [3.12, 4.62, 2.78], [6.27, 10.07, 0.28], [0.8, 4.29, 1.83], [0.52, 3.49, 10.23], [6.2, 6.17, 9.77], [2.22, 9.14, 3.09], [1.73, 1.74, 5.84], [9.95, 2.22, 8.29]], "H": [[7.59, 10.16, 3.2], [6.54, 0.03, 9.09], [7.62, 3.98, 4.22], [10.68, 10.69, 7.27], [6.11, 10.56, 3.82], [5.0, 8.9, 9.07], [5.98, 2.16, 7.88], [6.57, 2.03, 9.97], [10.29, 2.31, 2.31], [1.27, 0.43, 10.78], [1.72, 9.58, 6.47], [7.61, 7.59, 3.06], [4.3, 7.68, 2.57], [5.82, 2.04, 5.22], [0.65, 8.59, 8.6], [2.88, 4.76, 7.35], [8.85, 0.62, 7.9], [4.62, 1.35, 3.86], [5.11, 0.5, 5.89], [10.76, 6.02, 8.98], [9.1, 1.2, 5.57], [2.02, 2.37, 9.41], [3.37, 8.56, 10.28], [3.35, 3.13, 6.12], [9.41, 1.61, 0.54], [4.79, 5.87, 2.96], [0.18, 3.85, 8.23], [8.82, 5.6, 8.11], [8.41, 5.25, 0.2], [9.9, 2.37, 7.1], [3.35, 1.79, 7.15], [2.88, 0.26, 8.49], [8.41, 5.32, 3.23], [4.41, 6.67, 8.62], [8.15, 3.16, 9.71], [10.66, 5.2, 5.98], [5.77, 7.66, 4.73], [3.36, 4.89, 4.85]], "N": [[4.24, 5.39, 2.27], [0.5, 8.75, 0.43], [6.9, 9.91, 3.91], [8.4, 4.82, 7.62], [7.08, 10.44, 9.85], [6.76, 2.69, 7.52], [5.93, 5.88, 6.6], [3.87, 8.02, 6.29], [9.2, 9.11, 5.1], [1.82, 2.96, 10.21], [4.18, 0.5, 3.56], [1.1, 8.2, 3.11], [2.9, 9.43, 10.05], [8.12, 6.95, 5.99], [8.11, 0.98, 5.55], [6.24, 4.73, 9.48], [0.11, 10.8, 4.63], [10.36, 1.39, 2.74], [3.74, 1.76, 1.02], [10.35, 6.54, 9.75], [9.78, 9.75, 2.62], [1.0, 2.31, 4.69], [10.16, 6.93, 4.43], [5.32, 0.11, 0.86], [5.53, 6.47, 0.28], [9.12, 9.08, 9.73], [9.31, 0.61, 0.68], [9.93, 6.74, 1.69], [5.19, 8.07, 2.28], [1.75, 7.2, 5.29], [5.66, 2.35, 10.28], [2.2, 4.03, 1.82], [3.03, 9.19, 4.28], [4.7, 9.67, 8.47], [7.67, 3.9, 5.22], [6.98, 9.36, 6.81], [2.54, 9.98, 1.92], [2.84, 2.33, 6.47], [0.18, 4.59, 3.12], [2.98, 5.63, 6.84], [4.26, 4.29, 0.09], [9.27, 1.02, 8.75], [4.61, 10.44, 5.81], [0.02, 4.26, 0.57], [2.81, 4.43, 4.14], [10.59, 3.27, 8.97], [0.81, 4.89, 5.94], [6.95, 7.22, 8.96], [6.65, 8.69, 0.48]], "Si": [[3.87, 0.28, 1.91], [7.49, 5.32, 6.23], [0.89, 10.78, 6.22], [5.11, 9.13, 6.86], [7.83, 10.07, 5.57], [10.62, 8.23, 9.75], [7.45, 3.85, 8.61], [10.63, 8.33, 1.93], [7.12, 2.39, 5.86], [1.75, 9.91, 0.38], [1.15, 4.03, 4.49], [6.36, 8.22, 3.51], [8.85, 10.77, 9.99], [7.49, 8.59, 9.78], [3.01, 3.23, 0.58], [9.82, 5.67, 0.32], [6.75, 7.53, 7.1], [9.79, 5.84, 3.18], [4.44, 6.6, 7.11]]}}, "density": {"method": "It's an input.", "g_per_cm3": 1.95}, "pressure": {"method": "The static pressure at that density, in r²SCAN+rVV10 by our DFT code.", "known_error": "It was within 1.5 GPa of VASP's in 19 films. It depends on the quench, and isn't a prediction of a deposited film's stress.", "gpa": 0.4}, "thermal_conductivity": {"method": "Calculated by the harmonic theory of Allen and Feldman, in r²SCAN+rVV10 without spin, by our plane-wave PAW DFT code. That relaxed the cell's atoms again at its volume, to 0.003 eV/Å, and found its force constants by perturbation theory, at 500 eV and the k-point (¼, ¼, ¼). They were interpolated to 4×4×4 wavevectors, with the long-ranged forces of the Born charges. A mode's diffusivity sums its couplings to the others by the heat flux, and we gave that sum's delta function a Gaussian's standard deviation of 1.9 meV, which is four spacings of the lower half of the modes. The modes have Bose–Einstein statistics, and the structure is frozen at every temperature. Anharmonicity, the long free paths of sound waves, any electrons' heat and a film's interfaces are left out.", "known_error": "It failed its check, and can read far too low. For 17 films of silicon nitride, silicon and carbon at room temperature, it gave a median 0.7 of the measured value, and 0.4 to 1.0 for eight in ten. It told them apart no better than one constant does. Hydrogenated silicon came out at a third of the measured value, and a bulk diamond-like carbon at under a tenth. Three carbon films read 0.8 to 1.5 at room temperature, and 0.4 to 0.9 at 100 K.", "at_300_k_w_per_m_k": 0.697, "along_x_y_and_z_at_300_k_w_per_m_k": [0.631, 0.857, 0.602], "by_temperature_w_per_m_k": {"100 K": 0.3, "150 K": 0.438, "200 K": 0.545, "250 K": 0.629, "300 K": 0.697, "400 K": 0.794, "500 K": 0.859, "600 K": 0.904}}, "dielectric_response": {"method": "Perturbation theory in r²SCAN+rVV10 by our DFT code, on a shifted 2×2×2 mesh, with the ions' part from the harmonic modes at Γ. One soft mode can dominate that part in a cell.", "known_error": "These weren't checked against measurements, and defect levels in a quenched cell's gap can inflate them. In 16 cells the electronic constant was a median 7% above that of a method in VASP, and the static one 11%.", "electronic_dielectric_constant": 3.32, "static_dielectric_constant": 5.45, "mean_born_charges_e": {"B": 1.88, "H": 0.07, "N": -1.95, "Si": 2.82}}, "run_times": ["r²SCAN+rVV10 relaxation, perturbation theory with a field and Allen–Feldman sums in our DFT code (127 atoms): 917 s on 16 vCPUs (AMD EPYC)."]}